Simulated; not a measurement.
{"formula": "Cu4ZrSe4", "space_group": "I-42m", "property": "electric field gradients and quadrupole couplings", "method": {"name": "r²SCAN", "program": "dft", "known_error": "In our tests on 74 crystals, 83 quadrupole couplings of various elements lay typically 10% from the measured ones, and within 25% four times in five, though small ones can be far off."}, "notes": ["The gradients are for atoms at rest. Vzz is the tensor's principal value of largest size. A coupling is the size of eQVzz/h, for the isotope's tabulated quadrupole moment Q (Stone, IAEA, INDC(NDS)-0833, 2021). A site's number counts its element's sites in the structure's order.", "The remaining notes are on the crystal's structure and ground state.", "r²SCAN puts Cu's and Ag's filled d levels too high, so such a compound's gap is typically 0.6 to 1.1 eV too narrow, and can close."], "values": {"sites": {"Cu1": {"Vzz_1e21_V_per_m2": 0.049, "asymmetry": 0.24, "Vzz_axis": "at right angles to c", "isotope": "63Cu", "quadrupole_coupling_size_MHz": 0.26, "highest_NQR_line_MHz": 0.131}, "Cu2": {"Vzz_1e21_V_per_m2": -1.06, "asymmetry": 0.17, "Vzz_axis": "at right angles to c", "isotope": "63Cu", "quadrupole_coupling_size_MHz": 5.62, "highest_NQR_line_MHz": 2.83}, "Zr": {"Vzz_1e21_V_per_m2": -0.033, "asymmetry": 0.0, "isotope": "91Zr", "quadrupole_coupling_size_MHz": 0.14, "highest_NQR_line_MHz": 0.042}, "Se": {"Vzz_1e21_V_per_m2": -5.02, "asymmetry": 0.14}}}, "structure": {"cell": {"a": 5.722, "c": 11.45}, "sites": [["Cu", "4c", 0, 0.5, 0], ["Cu", "4e", 0, 0, 0.2463], ["Zr", "2a", 0, 0, 0], ["Se", "8i", 0.2439, 0.2439, 0.3722]], "relaxed_in": "r²SCAN", "starting_structure": "a calculated one from the Alexandria database"}, "ground_state": {"method": "r²SCAN", "program": "dft", "energy_above_hull_meV_per_atom": 53, "magnetic_order": "none"}, "notes_on_the_results": {"notes": ["By Löwdin's projections, Cu1's d orbitals hold 9.79 electrons, and dxy + dx²−y² − (dxz + dyz)/2 − dz² is −0.02, with z along the axis of Vzz; Cu2's d orbitals hold 9.81 electrons, and dxy + dx²−y² − (dxz + dyz)/2 − dz² is −0.05, with z along the axis of Vzz. These counts move charge from anions to cations, so they compare only between sites with like neighbours, and to about 0.03 electron. A positive imbalance makes Vzz more positive, but uneven p orbitals, which aren't counted, often outweigh it."]}, "run_times": {"this_property": ["r²SCAN single point with electric field gradients (9 atoms, 200 k-points): 21 s on 4 vCPUs (AMD EPYC).", "r²SCAN single point (9 atoms, 200 k-points): 29 s on 4 vCPUs (AMD EPYC).", "Together these used 3.3 vCPU-minutes."]}}